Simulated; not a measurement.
{"formula": "RuSi", "space_group": "Pnma", "property": "plasma frequency and Fermi velocity", "method": {"name": "r²SCAN", "program": "The DFT code and BoltzTraP2 26.3.1", "known_error": "In our tests on 28 metals, its plasma frequencies missed the measured ones by 13% in the median and were mostly too high, most of all in the magnets Fe and FeSn, at 1.7 and 2.6 times the measured."}, "notes": ["BoltzTraP2 interpolated the bands from 822 irreducible k-points. The sums over the Fermi surface are at 300 K, without spin–orbit coupling. The plasma frequency is Drude's, unscreened. All electrons are taken to have one mean free path λ, which isn't calculated. Correlations that make electrons heavier are left out."], "values": {"plasma_frequency_eV": 3.45, "rms_fermi_velocity_1e5_m_per_s": 3.11, "resistivity_times_mean_free_path_1e-16_ohm_m2": 13.9, "lowest_plasma_frequency_eV": 3.32, "highest_plasma_frequency_eV": 3.6, "resistivity_times_mean_free_path_along_best_axis_1e-16_ohm_m2": 13.0, "resistivity_times_mean_free_path_along_worst_axis_1e-16_ohm_m2": 15.1}, "structure": {"cell": {"a": 5.733, "b": 2.963, "c": 6.323}, "sites": [["Ru", "4c", 0.0114, 0.25, 0.1963], ["Si", "4c", 0.1822, 0.25, 0.5533]], "relaxed_in": "r²SCAN", "starting_structure": "a calculated one from the Alexandria database"}, "ground_state": {"method": "r²SCAN", "program": "dft", "energy_above_hull_meV_per_atom": 83, "magnetic_order": "none"}, "notes_on_the_results": {"notes": ["The plasma frequency is 3.60 eV along b, 3.43 along c and 3.32 along a, with a root mean square of 3.45. On their own k-mesh, these sums have 0.63 states per eV and atom at the Fermi level.", "The resistivity times λ is 13.0 × 10⁻¹⁶ Ω m² along c, 13.7 along b and 15.1 along a, with a harmonic mean of 13.9.", "The remaining notes are on the crystal's structure and ground state.", "The crystal lies 83 meV per atom above another structure of this formula, one from the Materials Project in space group P2_13."]}, "run_times": {"this_property": ["r²SCAN single point with band energies (8 atoms, 400 k-points, bands at 126 k-points): 16 s on 4 vCPUs (AMD EPYC).", "r²SCAN single point with band energies, 4 runs (8 atoms, 400 k-points): from 8 s (bands at 320 k-points) to 17 s (bands at 822 k-points) on 16 vCPUs (AMD EPYC), summing to 44 s.", "BoltzTraP2, band interpolation and Boltzmann transport, 3 runs (8 atoms, 6 bands): from 5 s (126 irreducible k-points) to 8 s (822 irreducible k-points) on 4 vCPUs (AMD EPYC), summing to 18 s.", "Together these used 14 vCPU-minutes."]}}